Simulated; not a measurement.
{"pair": "Co–Ge", "atomic_numbers": [27, 32], "series": ["Short-range repulsion between Co and another atom", "Short-range repulsion between Ge and another atom"], "about": "The energy of two neutral atoms as they're pushed together, over that of the separate atoms in the same method. It sets how an ion scatters and slows in plasma etching, sputtering and implantation. Each value is that of the lowest electronic state found with the nuclei at rest. A real collision can be too fast to stay in that state, and can eject electrons, and in a solid the neighbours change the last few eV.", "method": "All-electron calculations in PySCF, spin-unrestricted, with scalar relativity (spin-free X2C), Gaussian nuclei, density fitting and no spin–orbit coupling. The basis is Dyall's uncontracted all-electron triple-zeta one, to which we added even-tempered diffuse functions, and d and f functions in its gaps. It has no counterpoise correction. Of the functionals, r²SCAN is the main one, and only ωB97M-V has a term for dispersion.", "search": "At each distance r²SCAN searched the spins and the numbers of filled σ, π, δ and φ orbitals, in the like double-zeta basis, with real orbitals and the symmetry C2v. It moved one electron at a time, tried the neighbouring distances' configurations and orbitals, and tried opposite spins on the two atoms. The other methods ranked up to twelve of its configurations within 2 eV of its lowest, in that basis. Its own lowest few and each of theirs were then run in the triple-zeta basis, where each method gives its lowest. They all start from r²SCAN's orbitals, so they can miss a state that it puts higher or lacks, as where Hartree–Fock would part the two spins further, or slide into another of the same symmetry. No solution's stability was tested, so one may be a saddle point, and too high. For each free atom, up to eight within 2 eV were run in every method. A d-block atom was also run from every high-spin filling of its s and d orbitals, and of their hybrids. Under about 100 eV, Hartree–Fock then made a like search of its own for the pair, and gives the lower of its two results. MP2 and CCSD(T) weren't run on that search's states.", "correlated_methods": "CCSD(T) is unrestricted MP2 in the triple-zeta basis, plus the difference between CCSD(T) and MP2 in the double-zeta one, without its highest empty orbitals. For the pair it's the lowest over the configurations that are lowest in r²SCAN, ωB97M-V or MP2. A run with an amplitude over 0.6 has broken down, and isn't counted, for the pair or for an atom. CCSD(T) also needs the same Hartree–Fock determinant in both bases. So under 100 eV it isn't given where a jump in the difference between their MP2 correlation energies suggests otherwise, as at about 0.2% of points. MP2 and CCSD(T) correlate the outer 29 of the 59 electrons, and are given only at distances where a gap still lies between those and the rest. In MP2 tests of four heavy pairs that freeze shallow shells, that raised the repulsion by up to 4% at 20 to 110 eV, and by up to 16% at a few eV.", "formulas": "ZBL, Kr–C and Molière aren't calculations of this pair. They're the general screened Coulomb formulas that simulators of sputtering and implantation use, with the last two on Firsov's screening length, as in SDTrimSP's manual (Mutzke et al., report IPP 2019-02).", "numerical_checks": "A sample of 89 pairs was searched again, about twice as widely. Atoms with open d shells are the hardest to search, and there is one such atom in 39 of those pairs, and two in 14. Of the sample's 1845 distances, the second search was over 0.05 eV lower at 5 (at worst by 0.08 eV, for Mg–La at 2.2 Å, or 4% of its energy of 2.11 eV), and the first at 4 (at worst by 0.12 eV, for Br–Zr at 2 Å, or 7.1% of its energy of -1.67 eV). At 24 test geometries of 12 pairs, a much finer grid, exact integrals on the same density, and dropping fewer nearly dependent functions each moved r²SCAN's repulsion by at most 0.004 eV, and at most 0.7%.", "lab_check": "This sort of pair hasn't been checked against measurements, which we have only for pairs of noble gases. Pairs of noble gases missed our check against 26 curves of 14 pairs, which were fitted to the scattering of fast beams between 1954 and 1974, and mostly come from one review (Leonas, Sov. Phys. Usp. 15, 266 (1973)). At the middles of those curves, from 0.4 to 78 eV, r²SCAN's closest approach is off by a mean 5.4% (the mark was 5%, the signed mean is +3.7% and the worst 13%), CCSD(T)'s by 5.4% and the ZBL formula's by 9.7%. In its changes between pairs, of a mean 0.61 Å, r²SCAN is off by 21% (the mark was a third), with the right sign in 219 of the 222 over 0.1 Å.", "doubts": ["CCSD(T) puts the free Co atom's configuration that is lowest in r²SCAN 0.7 eV over another. So the two methods' curves end in unlike atoms, and r²SCAN's last few eV are less sure, as are the formulas' errors against them.", "Some of these results are doubtful; see the notes after them."], "free_atoms_in_r²SCAN": {"Co": {"spin": 3, "highest_filled_level_eV": -4.22}, "Ge": {"spin": 2, "highest_filled_level_eV": -4.69}}, "energies_eV": [{"distance_Å": 0.25, "r²SCAN": 9007.9, "LDA": 8987.6, "PBE0": 9003.6, "ωB97M-V": 9008.3, "Hartree–Fock": 9015.7, "MP2": 9014.1, "CCSD(T)": 9014.2, "ZBL": 9195.5, "Kr–C": 9161.0, "Molière": 9132.8}, {"distance_Å": 0.3, "r²SCAN": 5869.8, "LDA": 5853.3, "PBE0": 5866.1, "ωB97M-V": 5870.5, "Hartree–Fock": 5874.7, "ZBL": 5976.1, "Kr–C": 6005.2, "Molière": 6188.0}, {"distance_Å": 0.35, "r²SCAN": 4010.1, "LDA": 3997.0, "PBE0": 4007.7, "ωB97M-V": 4011.2, "Hartree–Fock": 4016.4, "ZBL": 4052.9, "Kr–C": 4098.5, "Molière": 4388.5}, {"distance_Å": 0.4, "r²SCAN": 2697.2, "LDA": 2687.3, "PBE0": 2695.0, "ωB97M-V": 2698.0, "Hartree–Fock": 2698.8, "ZBL": 2841.7, "Kr–C": 2884.4, "Molière": 3214.4}, {"distance_Å": 0.45, "r²SCAN": 1865.8, "LDA": 1858.2, "PBE0": 1864.4, "ωB97M-V": 1866.9, "Hartree–Fock": 1866.6, "ZBL": 2046.6, "Kr–C": 2080.4, "Molière": 2410.1}, {"distance_Å": 0.5, "r²SCAN": 1332.9, "LDA": 1326.8, "PBE0": 1332.0, "ωB97M-V": 1334.1, "Hartree–Fock": 1333.8, "ZBL": 1506.6, "Kr–C": 1531.5, "Molière": 1838.5}, {"distance_Å": 0.6, "r²SCAN": 741.1, "LDA": 736.4, "PBE0": 741.2, "ωB97M-V": 742.7, "Hartree–Fock": 745.2, "ZBL": 859.9, "Kr–C": 871.8, "Molière": 1109.8}, {"distance_Å": 0.7, "r²SCAN": 437.9, "LDA": 434.0, "PBE0": 438.6, "ωB97M-V": 440.0, "Hartree–Fock": 443.7, "ZBL": 517.0, "Kr–C": 522.5, "Molière": 692.7}, {"distance_Å": 0.8, "r²SCAN": 262.2, "LDA": 258.8, "PBE0": 263.1, "ωB97M-V": 264.1, "Hartree–Fock": 269.0, "MP2": 261.9, "CCSD(T)": 263.8, "ZBL": 323.1, "Kr–C": 325.5, "Molière": 442.2}, {"distance_Å": 0.9, "r²SCAN": 157.6, "LDA": 154.7, "PBE0": 158.5, "ωB97M-V": 159.2, "Hartree–Fock": 163.7, "MP2": 157.6, "CCSD(T)": 159.0, "ZBL": 208.1, "Kr–C": 208.9, "Molière": 287.0}, {"distance_Å": 1.0, "r²SCAN": 95.25, "LDA": 92.33, "PBE0": 96.24, "ωB97M-V": 96.81, "Hartree–Fock": 101.6, "MP2": 95.53, "CCSD(T)": 96.65, "ZBL": 137.3, "Kr–C": 137.1, "Molière": 188.7}, {"distance_Å": 1.1, "r²SCAN": 57.32, "LDA": 54.18, "PBE0": 58.45, "ωB97M-V": 58.91, "Hartree–Fock": 63.98, "MP2": 53.85, "CCSD(T)": 57.84, "ZBL": 92.54, "Kr–C": 91.6, "Molière": 125.3}, {"distance_Å": 1.2, "r²SCAN": 34.14, "LDA": 31.27, "PBE0": 35.27, "ωB97M-V": 35.65, "Hartree–Fock": 40.73, "MP2": 30.81, "CCSD(T)": 34.9, "ZBL": 63.51, "Kr–C": 62.02, "Molière": 83.93}, {"distance_Å": 1.3, "r²SCAN": 20.17, "LDA": 17.46, "PBE0": 21.24, "ωB97M-V": 21.57, "Hartree–Fock": 26.64, "MP2": 16.78, "CCSD(T)": 20.9, "ZBL": 44.31, "Kr–C": 42.45, "Molière": 56.6}, {"distance_Å": 1.4, "r²SCAN": 11.55, "LDA": 8.949, "PBE0": 12.6, "ωB97M-V": 12.89, "Hartree–Fock": 17.81, "MP2": 8.045, "CCSD(T)": 12.25, "ZBL": 31.38, "Kr–C": 29.3, "Molière": 38.4}, {"distance_Å": 1.5, "r²SCAN": 6.074, "LDA": 3.641, "PBE0": 6.971, "ωB97M-V": 7.264, "Hartree–Fock": 12.01, "MP2": 2.524, "CCSD(T)": 6.644, "ZBL": 22.54, "Kr–C": 20.36, "Molière": 26.18}, {"distance_Å": 1.6, "r²SCAN": 2.368, "LDA": 0.252, "PBE0": 3.271, "ωB97M-V": 3.563, "Hartree–Fock": 7.817, "MP2": -0.013, "CCSD(T)": 2.91, "ZBL": 16.39, "Kr–C": 14.23, "Molière": 17.93}, {"distance_Å": 1.8, "r²SCAN": -1.343, "LDA": -3.146, "PBE0": -0.483, "ωB97M-V": -0.149, "Hartree–Fock": 3.022, "MP2": 0.239, "CCSD(T)": -0.442, "ZBL": 8.976, "Kr–C": 7.048, "Molière": 8.509}, {"distance_Å": 2.0, "r²SCAN": -2.607, "LDA": -4.153, "PBE0": -1.837, "ωB97M-V": -1.433, "Hartree–Fock": 0.773, "MP2": -1.123, "CCSD(T)": -1.684, "ZBL": 5.111, "Kr–C": 3.54, "Molière": 4.088}], "closest_approach": {"about": "The turning point of a head-on collision with that energy in the centre-of-mass frame, by interpolating each method's energies.", "values": [{"energy_eV": 1, "distance_Å": {"r²SCAN": 1.653, "LDA": 1.573, "PBE0": 1.696, "ωB97M-V": 1.713, "Hartree–Fock": 1.966, "MP2": 1.54, "CCSD(T)": 1.688, "ZBL": 2.645, "Kr–C": 2.375, "Molière": 2.392}, "formulas'_errors_in_%_of_r²SCAN's_distance": {"ZBL": 60.0, "Kr–C": 43.7, "Molière": 44.7}, "of_the_methods_but_Hartree–Fock": {"spread_in_%_of_r²SCAN's_distance": 10.4, "against_ZBL": "all stop the atoms closer together"}}, {"energy_eV": 3, "distance_Å": {"r²SCAN": 1.579, "LDA": 1.516, "PBE0": 1.61, "ωB97M-V": 1.62, "Hartree–Fock": 1.801, "MP2": 1.488, "CCSD(T)": 1.597, "ZBL": 2.2, "Kr–C": 2.049, "Molière": 2.085}, "formulas'_errors_in_%_of_r²SCAN's_distance": {"ZBL": 39.4, "Kr–C": 29.7, "Molière": 32.1}, "of_the_methods_but_Hartree–Fock": {"spread_in_%_of_r²SCAN's_distance": 8.4, "against_ZBL": "all stop the atoms closer together"}}, {"energy_eV": 10, "distance_Å": {"r²SCAN": 1.424, "LDA": 1.385, "PBE0": 1.441, "ωB97M-V": 1.446, "Hartree–Fock": 1.544, "MP2": 1.374, "CCSD(T)": 1.435, "ZBL": 1.763, "Kr–C": 1.7, "Molière": 1.756}, "formulas'_errors_in_%_of_r²SCAN's_distance": {"ZBL": 23.8, "Kr–C": 19.4, "Molière": 23.3}, "of_the_methods_but_Hartree–Fock": {"spread_in_%_of_r²SCAN's_distance": 5.1, "against_ZBL": "all stop the atoms closer together"}}, {"energy_eV": 30, "distance_Å": {"r²SCAN": 1.225, "LDA": 1.207, "PBE0": 1.232, "ωB97M-V": 1.234, "Hartree–Fock": 1.271, "MP2": 1.205, "CCSD(T)": 1.23, "ZBL": 1.413, "Kr–C": 1.394, "Molière": 1.464}, "formulas'_errors_in_%_of_r²SCAN's_distance": {"ZBL": 15.4, "Kr–C": 13.8, "Molière": 19.6}, "of_the_methods_but_Hartree–Fock": {"spread_in_%_of_r²SCAN's_distance": 2.4, "against_ZBL": "all stop the atoms closer together"}}, {"energy_eV": 100, "distance_Å": {"r²SCAN": 0.99, "LDA": 0.985, "PBE0": 0.992, "ωB97M-V": 0.993, "Hartree–Fock": 1.003, "MP2": 0.991, "CCSD(T)": 0.993, "ZBL": 1.08, "Kr–C": 1.078, "Molière": 1.156}, "formulas'_errors_in_%_of_r²SCAN's_distance": {"ZBL": 9.1, "Kr–C": 8.8, "Molière": 16.7}, "of_the_methods_but_Hartree–Fock": {"spread_in_%_of_r²SCAN's_distance": 0.9, "against_ZBL": "all stop the atoms closer together"}}, {"energy_eV": 300, "distance_Å": {"r²SCAN": 0.774, "LDA": 0.771, "PBE0": 0.774, "ωB97M-V": 0.775, "Hartree–Fock": 0.778, "ZBL": 0.816, "Kr–C": 0.818, "Molière": 0.89}, "formulas'_errors_in_%_of_r²SCAN's_distance": {"ZBL": 5.5, "Kr–C": 5.7, "Molière": 15.0}, "of_the_methods_but_Hartree–Fock": {"spread_in_%_of_r²SCAN's_distance": 0.5, "against_ZBL": "all stop the atoms closer together"}}, {"energy_eV": 1000, "distance_Å": {"r²SCAN": 0.547, "LDA": 0.546, "PBE0": 0.547, "ωB97M-V": 0.547, "Hartree–Fock": 0.548, "ZBL": 0.572, "Kr–C": 0.575, "Molière": 0.622}, "formulas'_errors_in_%_of_r²SCAN's_distance": {"ZBL": 4.6, "Kr–C": 5.0, "Molière": 13.6}, "of_the_methods_but_Hartree–Fock": {"spread_in_%_of_r²SCAN's_distance": 0.2, "against_ZBL": "all stop the atoms closer together"}}, {"energy_eV": 3000, "distance_Å": {"r²SCAN": 0.3863, "LDA": 0.3859, "PBE0": 0.3863, "ωB97M-V": 0.3864, "Hartree–Fock": 0.3865, "ZBL": 0.3921, "Kr–C": 0.3942, "Molière": 0.4117}, "formulas'_errors_in_%_of_r²SCAN's_distance": {"ZBL": 1.5, "Kr–C": 2.0, "Molière": 6.6}, "of_the_methods_but_Hartree–Fock": {"spread_in_%_of_r²SCAN's_distance": 0.1, "against_ZBL": "all stop the atoms closer together"}}]}, "momentum_transfer_cross_section": {"about": "The classical scattering integral of 1 − cos θ over the impact area, at that energy in the centre-of-mass frame, by our own quadrature. A calculated curve counts only where it's positive, so the pair's attraction is left out. The nuclear stopping is the energy that the moving atom loses to one at rest, integrated over the impact area, and so is that area times half its loss in a head-on collision. It's for the elements' mean masses, and leaves out electronic stopping.", "values": [{"energy_eV": 100, "area_Å²": {"r²SCAN": 3.55, "LDA": 3.5, "PBE0": 3.57, "ωB97M-V": 3.58, "MP2": 3.51, "CCSD(T)": 3.56, "ZBL": 4.32, "Kr–C": 4.29, "Molière": 4.86}, "formulas'_errors_in_%_of_r²SCAN's_area": {"ZBL": 21.7, "Kr–C": 20.8, "Molière": 37.0}, "nuclear_stopping": {"Co on Ge": {"energy_in_the_laboratory_eV": 181, "eV_Å²": {"r²SCAN": 318.0, "ZBL": 387.0}}, "Ge on Co": {"energy_in_the_laboratory_eV": 223, "eV_Å²": {"r²SCAN": 392.0, "ZBL": 477.0}}}}, {"energy_eV": 300, "area_Å²": {"r²SCAN": 2.25, "LDA": 2.24, "PBE0": 2.25, "ωB97M-V": 2.26, "ZBL": 2.54, "Kr–C": 2.55, "Molière": 2.99}, "formulas'_errors_in_%_of_r²SCAN's_area": {"ZBL": 13.0, "Kr–C": 13.5, "Molière": 33.1}, "nuclear_stopping": {"Co on Ge": {"energy_in_the_laboratory_eV": 543, "eV_Å²": {"r²SCAN": 604.0, "ZBL": 683.0}}, "Ge on Co": {"energy_in_the_laboratory_eV": 670, "eV_Å²": {"r²SCAN": 745.0, "ZBL": 842.0}}}}, {"energy_eV": 1000, "area_Å²": {"r²SCAN": 1.19, "LDA": 1.19, "PBE0": 1.19, "ωB97M-V": 1.19, "ZBL": 1.3, "Kr–C": 1.31, "Molière": 1.56}, "formulas'_errors_in_%_of_r²SCAN's_area": {"ZBL": 9.1, "Kr–C": 10.0, "Molière": 30.3}, "nuclear_stopping": {"Co on Ge": {"energy_in_the_laboratory_eV": 1811, "eV_Å²": {"r²SCAN": 1070.0, "ZBL": 1170.0}}, "Ge on Co": {"energy_in_the_laboratory_eV": 2232, "eV_Å²": {"r²SCAN": 1320.0, "ZBL": 1440.0}}}}, {"energy_eV": 3000, "area_Å²": {"r²SCAN": 0.604, "LDA": 0.603, "PBE0": 0.604, "ωB97M-V": 0.604, "ZBL": 0.642, "Kr–C": 0.649, "Molière": 0.737}, "formulas'_errors_in_%_of_r²SCAN's_area": {"ZBL": 6.2, "Kr–C": 7.4, "Molière": 22.0}, "nuclear_stopping": {"Co on Ge": {"energy_in_the_laboratory_eV": 5434, "eV_Å²": {"r²SCAN": 1620.0, "ZBL": 1720.0}}, "Ge on Co": {"energy_in_the_laboratory_eV": 6697, "eV_Å²": {"r²SCAN": 2000.0, "ZBL": 2130.0}}}}]}, "electronic_states": {"about": "In r²SCAN. The screening is the energy as a share of the bare nuclei's repulsion. The spin is the excess of electrons with one spin over those with the other, or 2S. Where S² is well over S(S + 1), the determinant mixes several spin states, and its spin needn't be the true ground state's. Other methods' spins are given where their lowest configuration's differs. A dipole is positive if the second atom's end is. The next configuration's energy is over the lowest's, and is given only where one that was run lies within 1 eV. It has to differ in its numbers of σ, π, δ or φ electrons, or of doubly filled orbitals.", "values": [{"distance_Å": 0.25, "screening": 0.181, "electrons": "24 σ, 24 π, 11 δ", "spin": 1, "S²": 0.76, "highest_filled_level_eV": -4.29, "dipole_D": -2.41, "spin_in_other_methods": {"Hartree–Fock": 3}, "next_configuration_eV": 0.34, "starts_tried": 16}, {"distance_Å": 0.3, "screening": 0.142, "electrons": "25 σ, 24 π, 10 δ", "spin": 3, "S²": 3.75, "highest_filled_level_eV": -4.98, "dipole_D": -0.69, "starts_tried": 16}, {"distance_Å": 0.35, "screening": 0.113, "electrons": "26 σ, 24 π, 9 δ", "spin": 1, "S²": 0.75, "highest_filled_level_eV": -2.01, "dipole_D": 0.36, "next_configuration_eV": 0.79, "starts_tried": 10}, {"distance_Å": 0.4, "screening": 0.0867, "electrons": "27 σ, 24 π, 8 δ", "spin": 1, "S²": 0.76, "highest_filled_level_eV": -2.82, "dipole_D": 0.7, "starts_tried": 9}, {"distance_Å": 0.45, "screening": 0.0675, "electrons": "27 σ, 24 π, 8 δ", "spin": 1, "S²": 0.76, "highest_filled_level_eV": -2.54, "dipole_D": 0.9, "starts_tried": 8}, {"distance_Å": 0.5, "screening": 0.0536, "electrons": "27 σ, 24 π, 8 δ", "spin": 1, "S²": 0.76, "highest_filled_level_eV": -2.3, "dipole_D": 1.07, "next_configuration_eV": 0.51, "starts_tried": 9}, {"distance_Å": 0.6, "screening": 0.0357, "electrons": "26 σ, 25 π, 8 δ", "spin": 1, "S²": 0.76, "highest_filled_level_eV": -3.11, "dipole_D": 1.47, "starts_tried": 9}, {"distance_Å": 0.7, "screening": 0.0246, "electrons": "25 σ, 26 π, 8 δ", "spin": 3, "S²": 3.76, "highest_filled_level_eV": -5.96, "dipole_D": 0.11, "starts_tried": 12}, {"distance_Å": 0.8, "screening": 0.0169, "electrons": "25 σ, 26 π, 8 δ", "spin": 3, "S²": 3.75, "highest_filled_level_eV": -5.51, "dipole_D": 0.32, "next_configuration_eV": 0.92, "starts_tried": 11}, {"distance_Å": 0.9, "screening": 0.0114, "electrons": "25 σ, 26 π, 8 δ", "spin": 3, "S²": 3.76, "highest_filled_level_eV": -5.48, "dipole_D": 0.07, "starts_tried": 12}, {"distance_Å": 1.0, "screening": 0.00766, "electrons": "25 σ, 26 π, 8 δ", "spin": 3, "S²": 3.76, "highest_filled_level_eV": -4.75, "dipole_D": -1.05, "spin_in_other_methods": {"LDA": 1}, "next_configuration_eV": 0.3, "starts_tried": 16}, {"distance_Å": 1.1, "screening": 0.00507, "electrons": "27 σ, 24 π, 8 δ", "spin": 1, "S²": 0.76, "highest_filled_level_eV": -3.82, "dipole_D": 1.5, "spin_in_other_methods": {"Hartree–Fock": 5}, "next_configuration_eV": 0.03, "starts_tried": 21}, {"distance_Å": 1.2, "screening": 0.00329, "electrons": "27 σ, 24 π, 8 δ", "spin": 1, "S²": 0.76, "highest_filled_level_eV": -4.01, "dipole_D": 1.04, "spin_in_other_methods": {"Hartree–Fock": 5}, "next_configuration_eV": 0.63, "starts_tried": 28}, {"distance_Å": 1.3, "screening": 0.00211, "electrons": "27 σ, 24 π, 8 δ", "spin": 1, "S²": 0.76, "highest_filled_level_eV": -4.24, "dipole_D": 0.48, "spin_in_other_methods": {"Hartree–Fock": 5}, "next_configuration_eV": 0.79, "starts_tried": 25}, {"distance_Å": 1.4, "screening": 0.0013, "electrons": "27 σ, 24 π, 8 δ", "spin": 1, "S²": 0.76, "highest_filled_level_eV": -3.91, "dipole_D": -0.07, "spin_in_other_methods": {"Hartree–Fock": 5}, "next_configuration_eV": 0.41, "starts_tried": 34}, {"distance_Å": 1.5, "screening": 0.000732, "electrons": "28 σ, 24 π, 7 δ", "spin": 1, "S²": 0.81, "highest_filled_level_eV": -4.52, "dipole_D": -0.06, "next_configuration_eV": 0.1, "starts_tried": 34}, {"distance_Å": 1.6, "screening": 0.000305, "electrons": "28 σ, 24 π, 7 δ", "spin": 1, "S²": 0.86, "highest_filled_level_eV": -4.63, "dipole_D": -0.33, "next_configuration_eV": 0.46, "starts_tried": 30}, {"distance_Å": 1.8, "screening": -0.000194, "electrons": "28 σ, 24 π, 7 δ", "spin": 1, "S²": 1.12, "highest_filled_level_eV": -4.76, "dipole_D": -0.69, "spin_in_other_methods": {"MP2": 3}, "next_configuration_eV": 0.6, "starts_tried": 26}, {"distance_Å": 2.0, "screening": -0.000419, "electrons": "28 σ, 24 π, 7 δ", "spin": 1, "S²": 1.5, "highest_filled_level_eV": -4.87, "dipole_D": -0.95, "spin_in_other_methods": {"MP2": 3}, "next_configuration_eV": 0.52, "starts_tried": 26}]}, "convergence_with_the_basis": [{"distance_Å": 0.4, "r²SCAN_eV": {"double_zeta": 2738.9, "triple_zeta": 2697.2, "quadruple_zeta": 2694.4}, "triple_over_quadruple_in_%": 0.1}, {"distance_Å": 0.8, "r²SCAN_eV": {"double_zeta": 265.1, "triple_zeta": 262.2, "quadruple_zeta": 261.9}, "triple_over_quadruple_in_%": 0.1}, {"distance_Å": 1.2, "r²SCAN_eV": {"double_zeta": 34.42, "triple_zeta": 34.14, "quadruple_zeta": 34.08}, "triple_over_quadruple_in_%": 0.2}, {"distance_Å": 1.6, "r²SCAN_eV": {"double_zeta": 2.433, "triple_zeta": 2.368, "quadruple_zeta": 2.375}, "triple_over_quadruple_in_%": -0.3}], "against_VASP": {"about": "How close VASP's PAW files can come. These are other runs than those above: r²SCAN without spin and with Fermi smearing of 0.3 eV, for the pair and its atoms, so that both codes treat spin and occupations alike. The values are free energies. VASP had its PBE-made files, a cubic box of 11 Å and the stated cutoff. Its error is against PySCF with all electrons, and includes those of its frozen cores, its overlapping spheres, its cutoff and its box, and that of PySCF's basis. The box's reached 3.5% in tests with Cs, at 3 eV. VASP's error is given as a percentage only where the all-electron repulsion is over 3 eV. A null is a run that didn't converge or finish, as VASP's may not where its spheres overlap far.", "values": [{"distance_Å": 0.9, "all_electrons_eV": 156.4, "VASP_eV": {"Co and Ge at 400 eV": 60.54, "Co_pv and Ge_d at 400 eV": 105.9, "Co_sv_GW and Ge_sv_GW at 900 eV": 227.6}, "error_in_%": {"Co and Ge at 400 eV": -61.3, "Co_pv and Ge_d at 400 eV": -32.3, "Co_sv_GW and Ge_sv_GW at 900 eV": 45.6}}, {"distance_Å": 1.0, "all_electrons_eV": 93.62, "VASP_eV": {"Co and Ge at 400 eV": 37.53, "Co_pv and Ge_d at 400 eV": 53.24, "Co_sv_GW and Ge_sv_GW at 900 eV": 120.1}, "error_in_%": {"Co and Ge at 400 eV": -59.9, "Co_pv and Ge_d at 400 eV": -43.1, "Co_sv_GW and Ge_sv_GW at 900 eV": 28.3}}, {"distance_Å": 1.1, "all_electrons_eV": 55.33, "VASP_eV": {"Co and Ge at 400 eV": 23.96, "Co_pv and Ge_d at 400 eV": 28.74, "Co_sv_GW and Ge_sv_GW at 900 eV": 64.17}, "error_in_%": {"Co and Ge at 400 eV": -56.7, "Co_pv and Ge_d at 400 eV": -48.1, "Co_sv_GW and Ge_sv_GW at 900 eV": 16.0}}, {"distance_Å": 1.2, "all_electrons_eV": 32.38, "VASP_eV": {"Co and Ge at 400 eV": 15.66, "Co_pv and Ge_d at 400 eV": 17.45, "Co_sv_GW and Ge_sv_GW at 900 eV": 34.84}, "error_in_%": {"Co and Ge at 400 eV": -51.6, "Co_pv and Ge_d at 400 eV": -46.1, "Co_sv_GW and Ge_sv_GW at 900 eV": 7.6}}, {"distance_Å": 1.3, "all_electrons_eV": 18.4, "VASP_eV": {"Co and Ge at 400 eV": 10.01, "Co_pv and Ge_d at 400 eV": 11.44, "Co_sv_GW and Ge_sv_GW at 900 eV": 18.87}, "error_in_%": {"Co and Ge at 400 eV": -45.6, "Co_pv and Ge_d at 400 eV": -37.8, "Co_sv_GW and Ge_sv_GW at 900 eV": 2.6}}, {"distance_Å": 1.4, "all_electrons_eV": 9.665, "VASP_eV": {"Co and Ge at 400 eV": 5.766, "Co_pv and Ge_d at 400 eV": 7.253, "Co_sv_GW and Ge_sv_GW at 900 eV": 9.709}, "error_in_%": {"Co and Ge at 400 eV": -40.3, "Co_pv and Ge_d at 400 eV": -25.0, "Co_sv_GW and Ge_sv_GW at 900 eV": 0.4}}, {"distance_Å": 1.5, "all_electrons_eV": 4.151, "VASP_eV": {"Co and Ge at 400 eV": 2.515, "Co_pv and Ge_d at 400 eV": 3.829, "Co_sv_GW and Ge_sv_GW at 900 eV": 4.195}, "error_in_%": {"Co and Ge at 400 eV": -39.4, "Co_pv and Ge_d at 400 eV": -7.8, "Co_sv_GW and Ge_sv_GW at 900 eV": 1.1}}, {"distance_Å": 1.6, "all_electrons_eV": 0.69, "VASP_eV": {"Co and Ge at 400 eV": 0.093, "Co_pv and Ge_d at 400 eV": 1.022, "Co_sv_GW and Ge_sv_GW at 900 eV": 0.769}}, {"distance_Å": 1.8, "all_electrons_eV": -2.688, "VASP_eV": {"Co and Ge at 400 eV": -2.739, "Co_pv and Ge_d at 400 eV": -2.493, "Co_sv_GW and Ge_sv_GW at 900 eV": -2.64}}, {"distance_Å": 2.0, "all_electrons_eV": -3.665, "VASP_eV": {"Co and Ge at 400 eV": -3.676, "Co_pv and Ge_d at 400 eV": -3.622, "Co_sv_GW and Ge_sv_GW at 900 eV": -3.647}}, {"distance_Å": 2.2, "all_electrons_eV": -3.636, "VASP_eV": {"Co and Ge at 400 eV": -3.635, "Co_pv and Ge_d at 400 eV": -3.616, "Co_sv_GW and Ge_sv_GW at 900 eV": -3.629}}]}, "notes_on_the_results": {"doubts": ["At 1, 1.8, 2 Å a coupled-cluster amplitude is over 0.25, so one determinant describes the pair poorly, and MP2 and CCSD(T) are less sure there.", "At 1.2, 1.3, 1.4, 1.5, 1.6 Å MP2 is over 1.5 eV and over 10% from CCSD(T), so its second order isn't enough there."]}, "run_times": ["a free atom's levels in PySCF, in r²SCAN and then Hartree–Fock, to choose its frozen core, 2 runs (1 atoms): 3 to 7 s each on 16 vCPUs (AMD EPYC).", "all-electron runs of a free atom in PySCF: a search of its configurations in r²SCAN, and then LDA, PBE0, ωB97M-V, Hartree–Fock, MP2 and CCSD(T), 2 runs (1 atoms): 18 to 205 s each on 16 vCPUs (AMD EPYC).", "all-electron runs of the pair at each distance in PySCF: a search of its configurations in r²SCAN, and then LDA, PBE0, ωB97M-V, Hartree–Fock, MP2 and CCSD(T) (2 atoms): 4,042 s on 32 vCPUs (AMD EPYC).", "a search of the pair's configurations, in all-electron Hartree–Fock in PySCF (2 atoms): 3,570 s on 16 vCPUs (Intel Xeon).", "all-electron runs of a free atom in PySCF, from each high-spin filling of its s and d orbitals: r²SCAN, LDA, PBE0, ωB97M-V, Hartree–Fock, MP2 and CCSD(T) (1 atoms): 135 s on 16 vCPUs (Intel Xeon).", "all-electron r²SCAN single points without spin in PySCF, of the pair and its atoms (2 atoms): 153 s on 16 vCPUs (Intel Xeon)."]}